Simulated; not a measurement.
{"material": "Be(0001) on MoB₂(10−14) (rhombohedral MoB₂ structure)", "family": "metal films on borides", "design": {"metal": "Be(0001)", "substrate": "MoB2(10-14)"}, "interface": "Be(0001) on MoB₂(10−14) (rhombohedral MoB₂ structure)", "metal_structure": "hcp", "model": "A clean film on a clean face, at 0 K. It is strained to a common cell with at least six of its atoms to a layer, and never to a smaller one or a multiple of that, even where the two lattices match, so it usually meets the face at many different sites. The work of adhesion is the work to part them, or twice the metal's surface energy if that is less. The contact angle follows from it by the Young–Dupré equation.", "method": "r²SCAN+rVV10 with PAW at 450 eV, in the DFT code. The learned potential PET-MAD searched for the face's reconstruction and the film's placing, and DFT relaxed the lowest that it found, with the ceramic's lower half held and the film's outer layers rigid. There is no dipole correction. Each material's crystal and surface energy, and an insulator's band edges, were calculated once beforehand, and aren't among this design's timed runs.", "check_against_measurements": {"summary": "The work of adhesion was compared with published wetting, mostly read at second hand (Samsonov 1973, Passerone 2006 and 2007, and others). Nearly all is of liquid drops, whose works were divided by 0.78, the median ratio of the liquids' measured tensions to the calculated surface energies. On 18 pairs, changes were 1.21 J/m² off, against 1.36 for predicting none. All 18 were calculated to wet fully, though 13 were measured at over 90°, perhaps on oxidised faces. Each value is then twice the metal's surface energy, whatever the substrate. With one disputed pair, Cu on TiB₂, the method is no better than predicting no change. The height is unchecked. Those pairs are all on TiB₂, ZrB₂ and HfB₂, so the other borides are unchecked, as are films of Sb, Bi and compounds.", "properties": {"work of adhesion": {"bar": "missed, with an error in a change of 1.21 J/m² where at most 0.45 was allowed, and 55% of signs right where 80% were needed", "least_change_taken_as_resolved": "1.3 J/m²"}}}, "work_of_adhesion_J_per_m2": 3.31, "work_to_part_J_per_m2": 3.31, "work_to_part_before_sides_relax_J_per_m2": 4.22, "work_to_part_by_PET_MAD_J_per_m2": 2.74, "given_back_as_sides_relax_J_per_m2": {"film": 0.38, "ceramic": 0.53}, "contact_angle_degrees": 49, "metal_surface_energy_J_per_m2": 1.99, "ceramic_surface_energy_mean_of_both_faces_J_per_m2": 2.72, "first_layer_above_highest_ceramic_atom_angstrom": 1.54, "first_layer_to_nearest_ceramic_atom": {"Be–B": {"least_angstrom": 1.93, "mean_angstrom": 2.06, "film_atoms": 16, "film_atoms_near_the_least": 15, "near_means_within_angstrom": 0.35}, "Be–Mo": {"least_angstrom": 2.32, "mean_angstrom": 2.56, "film_atoms": 16, "film_atoms_near_the_least": 10, "near_means_within_angstrom": 0.35}}, "in_the_top_angstrom_of_a_cell_of_the_bare_face": "4 B and 2 Mo", "area_angstrom2": 70.2, "film_principal_strains": [-0.0012, -0.0075], "angle_as_laid_between_film_shortest_in_plane_bond_and_face_shortest_repeat_degrees": 0.0, "k_mesh": [3, 3, 1], "crystals": ["MoB₂ is indexed in R-3m, with a = 3.010 Å, c = 20.848 Å, as DFT relaxed it. It started from the Materials Project's entry mp-2331, which PET-MAD relaxed first."], "structure_relaxed_by_PET_MAD": {"cell_angstrom": [[-7.245, -2.806, 0.0], [3.261, -8.419, 0.0], [0.0, 0.0, 26.03]], "elements": ["B", "B", "B", "Mo", "Mo", "Mo", "B", "B", "B", "B", "B", "B", "Mo", "Mo", "Mo", "B", "B", "B", "B", "B", "B", "Mo", "Mo", "Mo", "B", "B", "B", "B", "B", "B", "Mo", "Mo", "Mo", "B", "B", "B", "B", "B", "B", "Mo", "Mo", "Mo", "B", "B", "B", "B", "B", "B", "Mo", "Mo", "Mo", "B", "B", "B", "B", "B", "B", "Mo", "Mo", "Mo", "B", "B", "B", "B", "B", "B", "Mo", "Mo", "Mo", "B", "B", "B", "Be", "Be", "Be", "Be", "Be", "Be", "Be", "Be", "Be", "Be", "Be", "Be", "Be", "Be", "Be", "Be", "Be", "Be", "Be", "Be", "Be", "Be", "Be", "Be", "Be", "Be", "Be", "Be", "Be", "Be", "Be", "Be", "Be", "Be", "Be", "Be", "Be", "Be", "Be", "Be", "Be", "Be", "Be", "Be", "Be", "Be", "Be", "Be", "Be", "Be", "Be", "Be", "Be", "Be", "Be", "Be", "Be", "Be", "Be", "Be", "Be", "Be", "Be", "Be"], "positions_angstrom": [[0.429, -6.287, 5.642], [-0.658, -3.481, 5.642], [1.516, -9.094, 5.642], [1.458, -4.276, 5.605], [0.371, -1.469, 5.605], [2.545, -7.082, 5.605], [-3.638, -7.864, 5.5], [-4.725, -5.057, 5.5], [-2.551, -10.67, 5.5], [-3.693, -6.271, 6.03], [-4.78, -3.465, 6.03], [-2.606, -9.078, 6.03], [-1.596, -7.073, 6.47], [-2.683, -4.266, 6.47], [-0.509, -9.879, 6.47], [-0.494, -5.031, 6.341], [-1.581, -2.225, 6.341], [0.593, -7.838, 6.341], [0.823, -4.522, 7.714], [-0.264, -1.716, 7.714], [1.91, -7.328, 7.714], [-4.208, -8.085, 7.805], [-5.295, -5.278, 7.805], [-3.121, -10.891, 7.805], [-3.097, -6.041, 7.842], [-4.184, -3.234, 7.842], [-2.01, -8.847, 7.842], [-2.194, -7.305, 8.647], [-3.281, -4.498, 8.647], [-4.368, -1.692, 8.647], [-1.04, -5.244, 8.709], [-2.128, -2.438, 8.709], [0.047, -8.051, 8.709], [1.189, -5.994, 8.776], [0.102, -3.188, 8.776], [-0.985, -0.382, 8.776], [-4.785, -8.31, 10.033], [-5.867, -5.502, 10.036], [-6.955, -2.694, 10.036], [-3.641, -6.253, 10.141], [-4.716, -3.441, 10.148], [-2.554, -9.058, 10.142], [-1.42, -7.007, 10.2], [-2.502, -4.193, 10.215], [-3.585, -1.396, 10.215], [-1.639, -5.479, 11.007], [-2.709, -2.665, 11.043], [-0.552, -8.284, 11.007], [0.603, -6.222, 11.027], [-0.475, -3.409, 11.039], [1.701, -9.028, 11.039], [-5.497, -6.974, 11.076], [-6.59, -4.167, 11.076], [-4.412, -9.775, 11.077], [-4.258, -6.508, 12.41], [-5.329, -3.681, 12.359], [-3.18, -9.289, 12.411], [-2.035, -7.246, 12.5], [-3.099, -4.439, 12.557], [-0.93, -10.038, 12.556], [-0.924, -5.205, 12.565], [-1.978, -2.385, 12.636], [0.162, -8.008, 12.565], [-0.042, -6.475, 13.391], [-1.102, -3.681, 13.492], [1.056, -9.255, 13.492], [1.065, -4.441, 13.186], [0.032, -1.606, 13.216], [2.147, -7.234, 13.187], [-3.988, -8.003, 13.492], [-5.037, -5.205, 13.39], [-2.877, -10.778, 13.389], [-10.054, -10.354, 15.048], [-6.424, -8.949, 15.1], [-4.173, -9.237, 15.221], [-9.265, -12.61, 15.061], [-7.869, -10.822, 14.643], [-5.676, -11.178, 15.22], [-3.553, -11.366, 15.148], [-8.664, -14.657, 14.389], [-7.125, -12.871, 15.13], [-4.908, -13.201, 15.34], [-2.669, -13.643, 15.151], [-7.729, -16.574, 15.06], [-6.322, -14.939, 15.129], [-4.11, -15.216, 15.22], [-4.956, -7.216, 15.222], [-8.756, -8.533, 14.642], [-4.06, -8.034, 16.978], [-7.705, -9.446, 16.876], [-5.48, -9.785, 16.958], [-3.234, -10.155, 16.95], [-9.088, -11.214, 16.832], [-6.904, -11.546, 16.934], [-4.67, -11.886, 16.995], [-2.431, -12.244, 16.927], [-8.287, -13.313, 16.95], [-6.1, -13.665, 16.935], [-3.845, -14.016, 16.995], [-1.617, -14.329, 16.951], [-7.479, -15.397, 16.951], [-5.268, -15.773, 16.932], [-6.288, -7.697, 16.956], [-9.918, -9.071, 16.835], [-10.111, -10.379, 18.745], [-6.488, -8.976, 18.745], [-4.269, -9.326, 18.745], [-9.295, -12.484, 18.745], [-7.892, -10.73, 18.745], [-5.673, -11.08, 18.745], [-3.454, -11.431, 18.745], [-8.48, -14.589, 18.745], [-7.076, -12.835, 18.745], [-4.858, -13.185, 18.745], [-2.638, -13.536, 18.745], [-7.665, -16.693, 18.745], [-6.261, -14.939, 18.745], [-4.042, -15.29, 18.745], [-5.084, -7.222, 18.745], [-8.707, -8.625, 18.745], [-4.073, -8.04, 20.53], [-7.696, -9.444, 20.53], [-5.477, -9.794, 20.53], [-3.258, -10.145, 20.53], [-9.099, -11.198, 20.53], [-6.88, -11.548, 20.53], [-4.661, -11.899, 20.53], [-2.442, -12.25, 20.53], [-8.284, -13.302, 20.53], [-6.065, -13.653, 20.53], [-3.846, -14.004, 20.53], [-1.627, -14.355, 20.53], [-7.469, -15.407, 20.53], [-5.25, -15.758, 20.53], [-6.292, -7.689, 20.53], [-9.915, -9.093, 20.53]]}, "structure_relaxed_by_DFT": {"cell_angstrom": [[-7.245, -2.806, 0.0], [3.261, -8.419, 0.0], [0.0, 0.0, 26.03]], "elements": ["B", "B", "B", "Mo", "Mo", "Mo", "B", "B", "B", "B", "B", "B", "Mo", "Mo", "Mo", "B", "B", "B", "B", "B", "B", "Mo", "Mo", "Mo", "B", "B", "B", "B", "B", "B", "Mo", "Mo", "Mo", "B", "B", "B", "B", "B", "B", "Mo", "Mo", "Mo", "B", "B", "B", "B", "B", "B", "Mo", "Mo", "Mo", "B", "B", "B", "B", "B", "B", "Mo", "Mo", "Mo", "B", "B", "B", "B", "B", "B", "Mo", "Mo", "Mo", "B", "B", "B", "Be", "Be", "Be", "Be", "Be", "Be", "Be", "Be", "Be", "Be", "Be", "Be", "Be", "Be", "Be", "Be", "Be", "Be", "Be", "Be", "Be", "Be", "Be", "Be", "Be", "Be", "Be", "Be", "Be", "Be", "Be", "Be", "Be", "Be", "Be", "Be", "Be", "Be", "Be", "Be", "Be", "Be", "Be", "Be", "Be", "Be", "Be", "Be", "Be", "Be", "Be", "Be", "Be", "Be", "Be", "Be", "Be", "Be", "Be", "Be", "Be", "Be", "Be", "Be"], "positions_angstrom": [[0.429, -6.287, 5.642], [-0.658, -3.481, 5.642], [1.516, -9.094, 5.642], [1.458, -4.276, 5.605], [0.371, -1.469, 5.605], [2.545, -7.082, 5.605], [-3.638, -7.864, 5.5], [-4.725, -5.057, 5.5], [-2.551, -10.67, 5.5], [-3.693, -6.271, 6.03], [-4.78, -3.465, 6.03], [-2.606, -9.078, 6.03], [-1.596, -7.073, 6.47], [-2.683, -4.266, 6.47], [-0.509, -9.879, 6.47], [-0.494, -5.031, 6.341], [-1.581, -2.225, 6.341], [0.593, -7.838, 6.341], [0.823, -4.522, 7.714], [-0.264, -1.716, 7.714], [1.91, -7.328, 7.714], [-4.208, -8.085, 7.805], [-5.295, -5.278, 7.805], [-3.121, -10.891, 7.805], [-3.097, -6.041, 7.842], [-4.184, -3.234, 7.842], [-2.01, -8.847, 7.842], [-2.194, -7.305, 8.647], [-3.281, -4.498, 8.647], [-4.368, -1.692, 8.647], [-1.04, -5.244, 8.709], [-2.128, -2.438, 8.709], [0.047, -8.051, 8.709], [1.189, -5.994, 8.776], [0.102, -3.188, 8.776], [-0.985, -0.382, 8.776], [-4.813, -8.319, 10.02], [-5.898, -5.511, 10.025], [-6.985, -2.705, 10.025], [-3.651, -6.257, 10.131], [-4.725, -3.444, 10.152], [-2.565, -9.06, 10.131], [-1.44, -7.012, 10.19], [-2.516, -4.199, 10.203], [-3.601, -1.398, 10.203], [-1.647, -5.478, 10.989], [-2.707, -2.662, 11.018], [-0.56, -8.285, 10.988], [0.587, -6.227, 10.996], [-0.488, -3.412, 11.024], [1.688, -9.032, 11.023], [-5.505, -6.982, 11.055], [-6.595, -4.168, 11.063], [-4.424, -9.773, 11.055], [-4.285, -6.521, 12.371], [-5.347, -3.685, 12.349], [-3.213, -9.292, 12.371], [-2.057, -7.251, 12.477], [-3.115, -4.436, 12.513], [-0.943, -10.045, 12.513], [-0.943, -5.206, 12.552], [-1.998, -2.388, 12.624], [0.143, -8.012, 12.55], [-0.046, -6.473, 13.351], [-1.118, -3.688, 13.469], [1.034, -9.252, 13.465], [1.055, -4.443, 13.163], [0.031, -1.599, 13.207], [2.134, -7.231, 13.161], [-4.0, -8.004, 13.444], [-5.046, -5.202, 13.355], [-2.886, -10.779, 13.358], [-10.059, -10.355, 14.984], [-6.422, -8.946, 15.046], [-4.177, -9.228, 15.172], [-9.272, -12.573, 14.968], [-7.843, -10.776, 14.694], [-5.656, -11.215, 15.161], [-3.543, -11.348, 15.113], [-8.669, -14.656, 14.419], [-7.129, -12.872, 15.056], [-4.925, -13.214, 15.282], [-2.652, -13.655, 15.11], [-7.712, -16.606, 14.967], [-6.328, -14.943, 15.058], [-4.122, -15.182, 15.166], [-4.953, -7.228, 15.173], [-8.706, -8.557, 14.702], [-4.047, -8.028, 16.919], [-7.715, -9.449, 16.792], [-5.459, -9.787, 16.887], [-3.224, -10.15, 16.895], [-9.072, -11.222, 16.748], [-6.897, -11.541, 16.867], [-4.659, -11.89, 16.939], [-2.423, -12.241, 16.879], [-8.292, -13.319, 16.863], [-6.099, -13.664, 16.869], [-3.839, -14.007, 16.94], [-1.607, -14.325, 16.895], [-7.487, -15.396, 16.865], [-5.259, -15.771, 16.868], [-6.274, -7.681, 16.889], [-9.913, -9.052, 16.748], [-10.105, -10.375, 18.676], [-6.482, -8.972, 18.676], [-4.264, -9.323, 18.676], [-9.29, -12.48, 18.676], [-7.886, -10.726, 18.676], [-5.667, -11.077, 18.676], [-3.448, -11.428, 18.676], [-8.475, -14.585, 18.676], [-7.071, -12.831, 18.676], [-4.852, -13.182, 18.676], [-2.633, -13.532, 18.676], [-7.659, -16.69, 18.676], [-6.256, -14.936, 18.676], [-4.037, -15.286, 18.676], [-5.079, -7.218, 18.676], [-8.701, -8.621, 18.676], [-4.067, -8.036, 20.461], [-7.69, -9.44, 20.461], [-5.471, -9.79, 20.461], [-3.252, -10.141, 20.461], [-9.094, -11.194, 20.461], [-6.875, -11.544, 20.461], [-4.656, -11.895, 20.461], [-2.437, -12.246, 20.461], [-8.278, -13.298, 20.461], [-6.059, -13.649, 20.461], [-3.84, -14.0, 20.461], [-1.622, -14.351, 20.461], [-7.463, -15.403, 20.461], [-5.244, -15.754, 20.461], [-6.286, -7.686, 20.461], [-9.909, -9.089, 20.461]]}, "run_times": ["search of a film's placings with PET-MAD (136 atoms): 149 s on 16 vCPUs (AMD EPYC).", "r²SCAN+rVV10 relaxation of a slab, 5 runs (64 to 136 atoms): 40 to 586 s each on 16 vCPUs (AMD EPYC, Intel Xeon)."]}